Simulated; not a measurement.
{"formula": "Ca2Ni5Sb3", "space_group": "Cmc2_1", "property": "Bader charges", "method": {"name": "r²SCAN, with Bader's analysis of the density", "program": "our DFT code", "known_error": "In our tests on over 100 crystals, our DFT code's and VASP's mean charges of an element differed by 0.01 e in the median, and by about 0.3 e at most, in perchlorates, where our DFT code's match a calculation with all the electrons."}, "notes": ["Sites are numbered by element in the order of the structure's list, and are given only where an element's atoms differ by 0.05 e or more.", "A Bader charge is not an oxidation state: in a salt it's usually smaller, and in an alloy it also counts how the atoms share the space.", "Our own script averages the atoms' charges, and gives any maximum of the density on a bond between two like atoms of a non-metal or metalloid to those atoms.", "Electrons between the atoms, as in an electride, count as an atom's unless the density has a maximum there.", "The values leave out spin–orbit coupling."], "structure": {"cell": {"a": 4.244, "b": 23.15, "c": 7.29}, "sites": [["Ca", "4a", 0, 0.0207, 0], ["Ca", "4a", 0, 0.3399, 0.4875], ["Ni", "4a", 0, 0.1206, 0.3351], ["Ni", "4a", 0, 0.2114, 0.5511], ["Ni", "4a", 0, 0.233, 0.1885], ["Ni", "4a", 0, 0.3566, 0.0308], ["Ni", "4a", 0, 0.4539, 0.1699], ["Sb", "4a", 0, 0.1091, 0.6948], ["Sb", "4a", 0, 0.2644, 0.8636], ["Sb", "4a", 0, 0.4411, 0.7973]], "relaxed_in": "r²SCAN", "starting_structure": "a calculated one from the Alexandria database"}, "values": {"mean_charges_e": {"Ca": 1.36, "Ni": -0.28, "Sb": -0.44}, "charges_of_unlike_sites_e": {"Ca1": 1.34, "Ca2": 1.39, "Ni1": -0.24, "Ni2": -0.14, "Ni3": -0.37, "Ni4": -0.18, "Ni5": -0.47, "Sb1": -0.55, "Sb2": -0.1, "Sb3": -0.69}, "mean_basin_volumes_Å3": {"Ca": 13.8, "Ni": 14.9, "Sb": 25.7}}, "ground_state": {"method": "r²SCAN", "program": "our DFT code", "energy_above_hull_meV_per_atom": 67, "magnetic_order": "none"}, "run_times": {"this_property": ["Our DFT code, r²SCAN single point with Bader charges (20 atoms, 288 k-points): 1.9 min on 16 vCPUs (Intel Xeon)."]}}